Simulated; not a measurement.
{"formula": "Ca5V3O13", "space_group": "P6_3/m", "property": "magnetic ground state among collinear orders", "method": {"name": "r²SCAN", "program": "dft", "known_error": "On insulators without a U in our tests, it told rightly whether a magnet has a net moment or is an antiferromagnet in 124 of 135, missed measured ordered moments by 0.4 μB on average, and gave an order to 9 of 22 that really have none. Its competing phases and elements may have used one too. Put on one zero, their energies agreed within 0.13 meV per atom in nine of ten, but about one magnetic run in fifty ended in another state."}, "notes": ["The moments are spins alone, and a site's is that within a sphere whose radius is about 0.4 of its atom's shortest bond.", "A label such as O1 counts that element's sites, in the structure's order.", "Where the moments lie on non-metals, the gap in r²SCAN can be far narrower than a hybrid functional's."], "caution": "Some of these results are doubtful; see the notes after them.", "values": {"magnetic_order": "antiferromagnetic", "kind_of_order_is_decided_in_this_method": true, "net_moment_μB_per_formula_unit": 0.0, "site_moments_μB": {"O1": [0.88, -0.88]}, "list_of_orders": [{"order": "the ground state's order (spins opposed in all of the O1–O1 pairs at 3.45 Å and none at 9.86 Å)", "energy_meV_per_magnetic_atom": -11.4}, {"order": "spins opposed in all of the O1–O1 pairs at 3.45 Å and 2/3 at 9.86 Å", "energy_meV_per_magnetic_atom": -11.4}, {"order": "spins opposed in half of the O1–O1 pairs at 3.45 Å and 2/3 at 9.86 Å", "energy_meV_per_magnetic_atom": -5.7}, {"order": "spins opposed in half of the O1–O1 pairs at 3.45 Å and none at 9.86 Å", "energy_meV_per_magnetic_atom": -5.7}, {"order": "parallel spins", "energy_meV_per_magnetic_atom": 0}]}, "structure": {"cell": {"a": 9.858, "c": 6.892}, "sites": [["Ca", "4f", "1/3", "2/3", 0.0026], ["Ca", "6h", 0.2527, 0.0123, 0.25], ["V", "6h", 0.4032, 0.3728, 0.25], ["O", "2a", 0, 0, 0.25], ["O", "6h", 0.1655, 0.6657, 0.25], ["O", "6h", 0.5312, 0.1365, 0.25], ["O", "12i", 0.0885, 0.3392, 0.5548]], "relaxed_in": "r²SCAN", "starting_structure": "a calculated one from the Alexandria database"}, "ground_state": {"method": "r²SCAN", "program": "dft", "energy_above_hull_meV_per_atom": 9}, "notes_on_the_results": {"notes": ["By their coarse meshes of k-points, the list's energies can be several meV off.", "Spins are opposed in all of the O1–O1 pairs at 3.45 Å. The spins form alternating (001) layers, 3.4 Å apart.", "This is the lowest state found from seven collinear starts. The list's distances and energies, per magnetic atom, are from rougher runs with fewer k-points, on the structure relaxed from parallel spins. With the full k-points, and relaxed only where that promised a gain, this state lies 11.4 meV per magnetic atom below parallel spins. Relaxing this order promised next to no gain, so its structure is the one to which the parallel start relaxed. The list leaves out further states, from 0.0 up. The atoms that count as magnetic here are 8% of the O."]}}